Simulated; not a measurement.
{"formula": "Ti3PtN", "space_group": "Pm-3m", "property": "optical response and colour of a metal", "method": {"name": "r²SCAN", "program": "dft", "known_error": "In our tests on 21 metals, its reflectance near 633 nm missed the measured one by 4 percentage points in the median, but by 19 to 28 in copper, TiN and AuAl₂, and in an earlier test by 38 in VN."}, "notes": ["The spectrum is that of independent particles, without local fields or spin–orbit coupling. The free electrons' damping isn't calculated, but taken as 0.1 eV. The transitions between bands are smeared by 0.1 eV, and their lifetimes, which would smooth peaks and dips, are left out.", "A reflectance is a flat surface's at normal incidence, and the colour is that of its mirror reflection in daylight. They and ε are means over polarisations. The film is free-standing and has that mean ε, and the sunlight is AM1.5G. The sphere is far smaller than the wavelength, and a value for a range is a mean over photon energy. The dip is the lowest clear local minimum from 390 to 750 nm, and its place is only rough.", "The lowest plasmon is taken as the first energy at which ε₁ rises through zero with an ε₂ under 2, or under 5 if that zero is sharp. The strongest peak of energy loss can lie far higher. Over 8 eV ε₁ often grazes zero, so the plasmon can be many eV wide, and another zero could have counted. Its energy hasn't been tested against measurement."], "values": {"unscreened_plasma_energy_of_free_electrons_eV": 3.6, "lowest_plasmon_eV": 11.75, "interband_onset_eV": null, "reflectance_percent": {"450 nm": 44, "550 nm": 53, "633 nm": 56, "650 nm": 55}, "permittivity_at_633_nm": {"ε1": 4.5, "ε2": 27}, "dip_in_reflectance": {"wavelength_nm": 430, "reflectance_percent": 42}, "interband_ε2": {"0.5 eV": 18, "0.75 eV": 33, "1 eV": 32, "1.25 eV": 29, "1.5 eV": 23, "2 eV": 27, "3 eV": 15, "5 eV": 9.8}, "colour_CIELAB": {"L*": 78, "a*": -1, "b*": 9, "C*": 9}, "sunlight_absorbed_by_an_opaque_piece_percent": 46, "daylight_through_a_10_nm_film_percent": 22, "absorption_of_a_small_sphere_in_water_um2_per_um3": {"400 to 700 nm": 14, "700 to 1350 nm": 4.7}, "mean_interband_ε2_from_800_to_2500_nm": 29}, "structure": {"cell": {"a": 4.08}, "sites": [["Ti", "3c", 0, 0.5, 0.5], ["Pt", "1a", 0, 0, 0], ["N", "1b", 0.5, 0.5, 0.5]], "relaxed_in": "r²SCAN", "starting_structure": "a calculated one from the Alexandria database"}, "ground_state": {"method": "r²SCAN", "program": "dft", "energy_above_hull_meV_per_atom": 18, "magnetic_order": "none"}, "notes_on_the_results": {"notes": ["The mean ε₁ first rises through zero at 0.55 eV, but with an ε₂ of 26 that is too damped to count as a plasmon. The lowest zero that is sharp, or has little loss, is the plasmon at 11.75 eV.", "Up to 8 eV, the mean ε₂ of the transitions between bands has local peaks of 40 at 0.9 eV and 14 at 5.9 eV. It is already over 1 at 0.3 eV, the lowest energy that is looked at, so no onset is given. A clear window, in which it stays under 1 just above the plasmon, is looked for only where the plasmon lies under 5 eV.", "Between 0.5 and 5 eV, a small sphere of it in water absorbs with its most prominent peak at 4.24 eV, where its cross-section for each volume is 52 μm² per μm³ and ε is −1.6 + 8.2i. The sphere's plasmon needs ε₁ near −3.5 and a small ε₂.", "The remaining notes are on the crystal's structure and ground state.", "The crystal lies 18 meV per atom above another structure of this formula, one from Alexandria in space group R-3c."]}, "run_times": {"this_property": ["r²SCAN single point with independent-particle optics (5 atoms, 864 k-points, 42 empty bands): 3.8 min on 4 vCPUs (AMD EPYC)."]}}